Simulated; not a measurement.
{"formula": "In2Te5", "space_group": "Cc", "property": "electric field gradients and quadrupole couplings", "method": {"name": "r²SCAN+rVV10", "program": "dft", "known_error": "In our tests on 74 crystals, 83 quadrupole couplings of various elements lay typically 10% from the measured ones, and within 25% four times in five, though small ones can be far off."}, "notes": ["The gradients are for atoms at rest. Vzz is the tensor's principal value of largest size. A coupling is the size of eQVzz/h, for the isotope's tabulated quadrupole moment Q (Stone, IAEA, INDC(NDS)-0833, 2021). A site's number counts its element's sites in the structure's order.", "Spin–orbit coupling is left out, which can move the gradients at and beside In and Te. In our tests it moved some heavy elements' by next to nothing, and Bi's in Bi₂Se₃ by over half.", "The remaining notes are on the crystal's structure and ground state.", "Without spin–orbit coupling, a narrow gap in r²SCAN+rVV10 of a compound of Sb, Te, Hg or Tl can be too wide as well as too narrow."], "caution": "Some of these results are doubtful; see the notes after them.", "values": {"sites": {"In1": {"Vzz_1e21_V_per_m2": -8.4, "asymmetry": 0.5, "Vzz_axis": "towards a neighbouring Te", "isotope": "115In", "quadrupole_coupling_size_MHz": 157, "highest_NQR_line_MHz": 25.6}, "In2": {"Vzz_1e21_V_per_m2": -8.13, "asymmetry": 0.37, "Vzz_axis": "towards a neighbouring Te", "isotope": "115In", "quadrupole_coupling_size_MHz": 152, "highest_NQR_line_MHz": 25.0}, "Te1": {"Vzz_1e21_V_per_m2": -7.71, "asymmetry": 0.89}, "Te2": {"Vzz_1e21_V_per_m2": -96.7, "asymmetry": 0.07}, "Te3": {"Vzz_1e21_V_per_m2": -30.3, "asymmetry": 0.38}, "Te4": {"Vzz_1e21_V_per_m2": -30.5, "asymmetry": 0.54}, "Te5": {"Vzz_1e21_V_per_m2": -7.35, "asymmetry": 0.99}}}, "structure": {"cell": {"a": 4.338, "b": 16.612, "c": 13.643, "beta": 91.4}, "sites": [["In", "4a", 0, 0.0025, 0], ["In", "4a", 0.0141, 0.3848, 0.1695], ["Te", "4a", 0.0149, 0.0099, 0.7114], ["Te", "4a", 0.0264, 0.3064, 0.5896], ["Te", "4a", 0.4625, 0.3408, 0.4364], ["Te", "4a", 0.4863, 0.2699, 0.7405], ["Te", "4a", 0.4949, 0.1026, 0.4582]], "relaxed_in": "r²SCAN+rVV10", "starting_structure": "a calculated one from the Materials Project"}, "ground_state": {"method": "r²SCAN+rVV10", "program": "dft", "energy_above_hull_meV_per_atom": 0, "magnetic_order": "none"}, "notes_on_the_results": {"notes": ["By Löwdin's projections, In1's p orbital along the axis of Vzz holds 0.61 electrons, and the two across it 0.55 each on average; In2's p orbital along the axis of Vzz holds 0.60 electrons, and the two across it 0.55 each on average. These counts move charge from anions to cations, so they compare only between sites with like neighbours, and to about 0.03 electron. So small an imbalance says little about the gradient.", "Where the asymmetry is near 1, Vzz's sign and axis say little."]}, "run_times": {"this_property": ["r²SCAN+rVV10 single point with electric field gradients (14 atoms, 96 k-points): 16 s on 16 vCPUs (AMD EPYC).", "r²SCAN+rVV10 single point (14 atoms, 96 k-points): 23 s on 16 vCPUs (AMD EPYC).", "Together these used 10 vCPU-minutes."]}}